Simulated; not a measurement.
{"material": "amorphous B₄₃C₂₆H₂₂N₉ at 2.333 g/cm³", "family": "covalent amorphous films", "design": {"base": "B", "second": "N", "second_percent": 9, "third": "C", "third_percent": 26, "fourth": "H", "fourth_percent": 22, "packing": 89}, "nominal_atomic_percent": {"B": 43.0, "C": 26.0, "H": 22.0, "N": 9.0}, "method": "One cell of this glass, which learned potentials quenched from the melt and DFT then relaxed. One cell's values scatter about the glass's. Springs hindered gas molecules from forming while it was hot, and where there is Si they also hinder any O from bonding to C or H. The density is an input. So fast a quench leaves far more dangling bonds than a real film has, and the composition may really crystallise or unmix. VASP then calculated the cells in r²SCAN+rVV10 at one k-point, without spin. A cell counts as relaxed if no force is over 0.15 eV/Å. A learned potential proposes how the ions follow a strain or a field, and directions in which it slides are pinned. That can leave one cell's modulus a fifth too high. The moduli are Voigt's averages, an upper bound. Neighbours are counted within 0.4 Å of the sum of their covalent radii but not across four-membered rings, and their means are over the atoms other than hydrogen. The mean bond length averages each kind of bond's median, and leaves out bonds to hydrogen. The formation energy is from the elements' crystals and molecules, whose runs had their own cutoff and k-meshes, with no correction. The electrons' responses are plain r²SCAN's. The spectrum is of independent electrons on a finer mesh, with the empty bands raised by HSE06's shift. The index is at 633 nm, from ε∞ in a finite field, with that spectrum's dispersion. A defect's absorption can pull a cell's index below √ε∞.", "check_against_measurements": {"summary": "Against measurements on deposited films, at their measured densities, this method's mean error, and its root-mean-square error in a change, were: Young's modulus 15% high and 31% (9 cases, and 4 with no value); index 31% high and 76% (10 cases, and 7 with no value); dielectric constant κ 4% low and 23% (13 cases, and 1 with no value). Over amorphous materials of all sorts, they were 1% high and 2% for 50 bond lengths, and 1% high and 13% for 53 coordination numbers. The index did no better than predicting no change. No formation energy or thermal conductivity was compared.", "properties": {"Young's modulus": {"bar": "missed, with an error in a change of 31%, against a bar of 22% and 143% for predicting no change", "least_change_taken_as_resolved": "37%"}, "dielectric constant κ": {"bar": "missed, with an error in a change of 23%, against a bar of 15% and 40% for predicting no change", "least_change_taken_as_resolved": "27%"}, "mean bond length": {"bar": "missed, with an error in a change of 2.7% among films, against a bar of 2% and 22% for predicting no change", "least_change_taken_as_resolved": "4%"}, "mean coordination number": {"bar": "missed, with an error in a change of 13% (15% among films), against a bar of 10% and 69% for predicting no change", "least_change_taken_as_resolved": "17%"}}, "failed": {"refractive index": "an error in a change of 76%, against a bar of 3.5% and 18% for predicting no change"}}, "atoms_in_the_cell": {"B": 51, "C": 31, "H": 26, "N": 11}, "density_g_per_cm3": 2.333, "mean_coordination": 4.108, "mean_bond_length_angstrom": 1.616, "formation_energy_ev_per_atom": 0.041, "pressure_gpa": 9.725, "failures": ["It gave no elastic constants. The learned potential, which proposes the ions' moves, kept sliding into other minima."], "structure_from_the_learned_potential": {"cubic_cell_side_angstrom": 9.228, "positions_angstrom": {"B": [[6.511, 4.905, 4.58], [0.604, 4.34, 2.235], [6.754, 1.287, 1.171], [4.784, 8.657, 5.792], [7.417, 3.893, 1.754], [5.034, 6.011, 4.783], [9.093, 4.17, 6.734], [1.084, 4.87, 4.73], [3.342, 5.794, 5.08], [3.087, 8.172, 6.002], [2.221, 6.567, 2.617], [2.159, 5.086, 1.738], [6.079, 6.181, 6.112], [1.149, 6.437, 6.581], [0.947, 2.745, 5.113], [6.718, 7.699, 4.162], [5.864, 0.792, 8.81], [4.565, 1.0, 4.983], [7.307, 7.485, 5.956], [1.757, 0.496, 1.132], [8.038, 5.75, 3.963], [7.73, 8.865, 2.348], [3.051, 3.656, 3.284], [7.103, 6.249, 7.435], [8.482, 6.978, 8.453], [7.716, 0.852, 8.975], [6.328, 2.223, 3.174], [0.06, 7.805, 3.792], [8.21, 4.82, 9.189], [2.49, 3.0, 0.7], [5.391, 5.268, 3.308], [1.8, 2.474, 7.445], [3.815, 7.225, 0.827], [2.323, 2.009, 3.188], [2.365, 5.467, 9.147], [5.326, 6.666, 0.231], [4.838, 2.845, 1.498], [4.199, 2.443, 3.014], [6.675, 7.531, 8.494], [5.355, 6.356, 7.789], [4.413, 1.013, 2.117], [3.045, 0.448, 7.728], [2.214, 0.741, 5.466], [8.463, 2.058, 6.909], [0.72, 5.341, 0.752], [0.104, 2.756, 9.216], [3.27, 6.198, 7.422], [4.287, 4.241, 8.8], [4.149, 7.48, 8.196], [6.941, 5.116, 2.837], [3.222, 8.809, 3.149]], "C": [[4.032, 8.674, 7.226], [8.155, 0.365, 1.12], [7.683, 3.435, 6.435], [3.143, 4.763, 7.933], [0.286, 0.661, 1.803], [3.455, 7.479, 2.363], [6.41, 2.737, 1.687], [6.592, 3.733, 7.418], [7.415, 8.915, 6.716], [2.827, 0.816, 2.267], [6.809, 9.0, 8.06], [0.247, 5.359, 3.479], [8.189, 0.674, 6.213], [8.847, 3.778, 1.064], [5.125, 1.383, 3.584], [0.948, 6.668, 3.362], [3.44, 9.062, 4.767], [2.762, 7.023, 8.908], [2.609, 6.729, 6.075], [4.139, 2.067, 6.123], [0.54, 7.423, 7.694], [9.07, 9.171, 3.128], [1.55, 7.88, 8.806], [1.964, 3.474, 2.16], [8.719, 6.218, 0.509], [6.884, 4.845, 8.347], [5.695, 7.474, 5.27], [5.531, 5.212, 8.915], [1.902, 0.135, 8.792], [7.124, 3.559, 5.103], [2.63, 4.492, 4.557]], "H": [[0.273, 3.48, 4.469], [6.46, 7.266, 0.551], [0.297, 1.713, 2.108], [1.325, 0.079, 5.957], [5.668, 3.978, 6.888], [2.93, 3.941, 5.449], [0.99, 0.584, 8.396], [4.899, 2.106, 6.88], [4.044, 3.054, 5.712], [6.376, 2.848, 7.999], [8.727, 0.404, 5.323], [1.013, 7.714, 0.521], [5.315, 1.672, 8.299], [2.529, 4.126, 7.323], [9.024, 4.466, 8.015], [4.491, 4.83, 2.667], [6.091, 6.012, 2.462], [4.225, 6.923, 2.915], [3.192, 5.16, 0.987], [0.323, 8.295, 7.08], [5.631, 8.572, 2.745], [5.537, 0.444, 5.654], [5.493, 8.699, 1.131], [7.535, 1.688, 4.805], [8.119, 6.382, 1.406], [8.823, 0.748, 3.803]], "N": [[8.489, 1.928, 8.386], [8.072, 7.219, 4.582], [2.857, 1.613, 6.803], [7.248, 2.526, 4.288], [5.417, 0.476, 1.033], [3.95, 3.147, 0.437], [1.714, 1.775, 4.493], [1.547, 2.746, 8.869], [0.722, 2.834, 6.554], [0.564, 5.263, 6.061], [6.572, 8.289, 2.937]]}}, "structure_relaxed_by_dft": {"cubic_cell_side_angstrom": 9.228, "positions_angstrom": {"B": [[6.565, 4.876, 4.585], [0.612, 4.367, 2.102], [6.649, 1.275, 1.247], [4.788, 8.702, 5.952], [7.415, 3.762, 1.757], [5.105, 5.976, 4.852], [9.062, 4.15, 6.759], [0.997, 4.812, 4.692], [3.418, 5.728, 5.089], [2.908, 8.016, 5.528], [2.205, 6.57, 2.589], [2.22, 5.048, 1.782], [6.083, 6.234, 6.21], [1.165, 6.378, 6.602], [0.94, 2.744, 5.116], [6.67, 7.676, 4.176], [5.465, 0.515, 8.454], [4.56, 1.015, 4.989], [7.31, 7.491, 5.951], [1.664, 0.536, 1.11], [8.098, 5.72, 4.124], [7.669, 8.789, 2.323], [3.055, 3.674, 3.286], [7.118, 6.189, 7.497], [8.521, 6.902, 8.459], [7.844, 0.696, 8.902], [6.223, 2.24, 3.189], [0.042, 7.819, 3.771], [8.214, 4.741, 0.017], [2.469, 2.992, 0.67], [5.486, 5.333, 3.342], [1.763, 2.446, 7.45], [3.879, 7.2, 0.881], [2.331, 2.041, 3.145], [2.54, 5.583, 0.062], [5.402, 6.639, 0.285], [4.766, 2.834, 1.48], [4.202, 2.518, 3.021], [6.732, 7.504, 8.548], [5.358, 6.369, 7.829], [4.327, 1.023, 2.091], [3.079, 0.497, 7.793], [2.171, 0.762, 5.461], [8.438, 2.022, 6.901], [0.992, 5.673, 0.906], [0.066, 2.717, 9.224], [3.427, 6.294, 7.432], [4.27, 4.25, 8.807], [4.231, 7.581, 8.271], [7.015, 4.957, 2.874], [3.267, 8.865, 3.052]], "C": [[4.348, 8.918, 7.544], [8.015, 0.452, 1.181], [7.643, 3.368, 6.472], [3.154, 4.873, 7.96], [0.201, 0.718, 1.815], [3.498, 7.467, 2.39], [6.33, 2.704, 1.634], [6.567, 3.713, 7.456], [7.494, 8.864, 6.704], [2.714, 0.807, 2.224], [6.945, 8.96, 8.095], [0.182, 5.402, 3.365], [8.225, 0.646, 6.181], [8.788, 3.657, 1.104], [5.078, 1.358, 3.558], [0.918, 6.713, 3.292], [3.42, 9.108, 4.747], [2.852, 7.14, 8.936], [2.649, 6.721, 6.101], [4.096, 2.093, 6.099], [0.589, 7.352, 7.716], [9.018, 9.152, 3.1], [1.585, 7.908, 8.8], [1.967, 3.466, 2.129], [8.804, 6.154, 0.521], [6.915, 4.819, 8.372], [5.695, 7.509, 5.36], [5.535, 5.203, 8.944], [1.872, 0.169, 8.764], [7.091, 3.511, 5.139], [2.58, 4.548, 4.53]], "H": [[0.302, 3.551, 4.446], [6.521, 7.251, 0.619], [0.251, 1.754, 2.16], [1.292, 0.053, 5.916], [5.648, 3.997, 6.933], [2.812, 3.994, 5.464], [0.976, 0.592, 8.303], [4.843, 2.241, 6.861], [3.913, 3.051, 5.639], [6.335, 2.835, 8.048], [8.756, 0.409, 5.274], [1.069, 7.741, 0.527], [5.517, 1.66, 8.22], [2.43, 4.306, 7.387], [9.072, 4.414, 8.021], [4.667, 4.97, 2.575], [6.356, 5.98, 2.474], [4.273, 6.947, 2.963], [3.35, 5.258, 1.053], [0.325, 8.193, 7.057], [5.586, 8.628, 2.776], [5.569, 0.443, 5.614], [5.47, 8.734, 1.11], [7.491, 1.643, 4.778], [8.178, 6.288, 1.412], [8.579, 0.685, 3.735]], "N": [[8.46, 1.849, 8.39], [8.049, 7.186, 4.577], [2.834, 1.583, 6.79], [7.175, 2.495, 4.302], [5.356, 0.496, 0.913], [3.916, 3.11, 0.377], [1.678, 1.79, 4.471], [1.511, 2.742, 8.858], [0.698, 2.822, 6.548], [0.516, 5.259, 6.039], [6.512, 8.253, 2.935]]}}, "run_times": ["melt and quenches on learned NEPs in LAMMPS, and an anneal on PET-MAD-S 1.6, 6 runs (116 to 119 atoms): 4,823 to 5,318 s each on 4 vCPUs (AMD EPYC, Intel Xeon).", "r²SCAN+rVV10 relaxation in VASP, 6 runs (116 to 119 atoms): 451 to 860 s each on 16 vCPUs (AMD EPYC, Intel Xeon).", "r²SCAN response to a field in VASP, 4 runs (116 to 119 atoms): 404 to 791 s each on 16 vCPUs (AMD EPYC, Intel Xeon).", "r²SCAN+rVV10 force constants in VASP, with no result: 357 s on 16 vCPUs (AMD EPYC).", "r²SCAN+rVV10 elastic constants in VASP, 4 runs (116 to 119 atoms): 731 to 1,162 s each on 16 vCPUs (AMD EPYC, Intel Xeon).", "HSE06 levels in VASP, 4 runs (116 to 119 atoms): 36 to 66 s each on 16 vCPUs (AMD EPYC, Intel Xeon).", "r²SCAN optical spectrum in VASP, 4 runs (116 to 119 atoms): 156 to 265 s each on 16 vCPUs (AMD EPYC, Intel Xeon).", "r²SCAN+rVV10 force constants in VASP, 3 runs (116 to 119 atoms): 506 to 898 s each on 16 vCPUs (AMD EPYC).", "r²SCAN+rVV10 elastic constants in VASP, with no result, 2 runs: 281 to 310 s each on 16 vCPUs (AMD EPYC)."]}